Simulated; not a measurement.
{"molecule": "[TaF5]2", "what": "The cross section and rate for the ionisation of tantalum pentafluoride dimer by electrons, with its polarisability, in the gas", "formula": "F10Ta2", "about": "Each species is calculated as one molecule in vacuum, in its lowest form found. Molecules are chosen to fill series, and some have never been made.", "method": {"structure": "The lowest form found of the neutral, a singlet, from starts that the learned potential OrbMol-v2 proposed. It was relaxed in ωB97X-D3(BJ), in PySCF.", "cross_section": "The binary-encounter-Bethe (BEB) model of Kim and Rudd (Phys. Rev. A 50, 3954), a formula with no fitted constant, on the binding and kinetic energies of Hartree–Fock orbitals from PySCF 2.15.1. Those are in def2-TZVP. The level with the largest share (99%) of the orbital that ωB97X-D3(BJ)'s ion lacks is moved to ωB97M-V's vertical ionisation energy, as is any that lies above that, and the others keep Hartree–Fock's energies, which are often too deep. The rates depend strongly on those levels, so they're rougher than the peak. It's the total over all the ions that a collision gives, but leaves out excitation followed by autoionisation. Orbitals of like energies are listed together. Atoms beyond Ne have that basis uncontracted, and SBKJC core potentials, after Huo and Kim (Chem. Phys. Lett. 319, 576). Ionisation from those cores is left out.", "on_G₀W₀'s_levels": "The same sum, on ωB97X-D3(BJ)'s orbitals in that basis, with their binding energies from PySCF's G₀W₀ (density-fitted, by analytic continuation), and with no level moved. Each estimates a band of the photoelectron spectrum, without spin–orbit coupling, though beyond about 20 eV a real band often breaks up into satellites. Levels that DFT puts deeper than 40 eV only keep DFT's energies, and are marked so. A level's make-up is Löwdin's, in the free atoms' orbitals.", "dipole_and_polarisability": "ωB97M-V without its VV10 term, in PySCF, with all electrons in x2c-TZVPPall and diffuse functions. The polarisability is the electronic part alone, from the dipole in small static fields."}, "checks_against_measurements": ["On 1 measured peak cross section of a transition metal's compound, BEB on Hartree–Fock's levels is off by 0.30 Å² (2.0%), but that is too few to judge. BEB on G₀W₀'s levels is off by 9.7%.", "The rates, and the cross sections away from the peak, aren't checked.", "On 23 measured first photoelectron bands of transition metals' compounds (mostly closed shells), G₀W₀ is off by a mean of 0.25 eV (2.6%) and at most 0.7 eV, which passes the limit of 5% that was set beforehand. Their deeper levels aren't checked.", "On 16 measured polarisabilities (of hydrides, halides, three metallocenes and OsO4), ωB97M-V is off by a mean of 0.31 Å³ (3.6%), which passes the limit of 6% that was set beforehand, as do its trends. It had no case like this one, so this counts as unchecked."], "doubts": ["Some of these results are doubtful; see the notes after them."], "vertical_ionisation_energy_eV": {"ωB97M-V": 15.03, "PBE0-D3(BJ)": 14.31, "r²SCAN-D4": 13.49, "B2GP-PLYP-D3(BJ)": 15.13}, "Hartree–Fock_orbitals_[binding_eV,kinetic_eV,electrons]": [[18.1, 87.9, 6, "moved to the ionisation energy"], [18.4, 86.5, 12], [18.8, 83.8, 6], [19.7, 84.3, 12], [20.2, 76.6, 8], [21.1, 73.2, 2], [21.1, 80.0, 6], [21.7, 71.3, 2], [22.4, 74.2, 6], [42.6, 108.0, 4], [43.8, 105.7, 12], [45.4, 103.8, 4], [55.7, 47.9, 12], [94.4, 36.3, 4], [716.9, 1013.4, 20]], "BEB_cross_section_Å²": {"20 eV": 0.643, "30 eV": 4.95, "50 eV": 10.3, "70 eV": 13.0, "100 eV": 14.6, "200 eV": 14.1, "500 eV": 9.69, "1000 eV": 6.26}, "its_peak": {"eV": 130, "Å²": 14.9}, "BEB_rate_coefficient_for_Maxwellian_electrons_m³_per_s": {"kT = 2 eV": {"value": 1.3e-17, "with_the_methods'_highest_and_lowest_ionisation_energies": [1.2e-17, 2.5e-17]}, "kT = 3 eV": {"value": 2.9e-16, "with_the_methods'_highest_and_lowest_ionisation_energies": [2.9e-16, 4.1e-16]}, "kT = 5 eV": {"value": 4.6e-15, "with_the_methods'_highest_and_lowest_ionisation_energies": [4.5e-15, 5.4e-15]}, "kT = 10 eV": {"value": 4.7e-14, "with_the_methods'_highest_and_lowest_ionisation_energies": [4.7e-14, 5e-14]}}, "on_G₀W₀'s_levels": {"G₀W₀_levels_[binding_eV,kinetic_eV,electrons,make-up]": [[15.6, 89.9, 12, "99% F 2p"], [15.9, 87.1, 8, "98% F 2p"], [16.3, 87.9, 4, "98% F 2p"], [16.7, 86.7, 4, "99% F 2p"], [17.0, 85.3, 8, "96% F 2p"], [17.5, 73.7, 6, "82% F 2p"], [17.7, 81.1, 2, "89% F 2p"], [18.2, 69.0, 2, "78% F 2p, 22% Ta 5d"], [18.2, 80.7, 6, "83% F 2p"], [18.7, 67.2, 2, "77% F 2p, 22% Ta 5d"], [19.3, 73.5, 6, "81% F 2p"], [36.5, 110.4, 4, "95% F 2s"], [37.6, 107.5, 12, "88% F 2s"], [38.7, 104.3, 4, "84% F 2s"], [49.9, 46.9, 12, "94% Ta 5p", "DFT's"], [84.1, 36.6, 4, "98% Ta 5s", "DFT's"], [675.1, 1012.9, 20, "100% F 1s", "DFT's"]], "BEB_cross_section_Å²": {"20 eV": 1.97, "30 eV": 7.54, "50 eV": 13.7, "70 eV": 16.6, "100 eV": 18.1, "200 eV": 17.0, "500 eV": 11.4, "1000 eV": 7.33}, "its_peak": {"eV": 120, "Å²": 18.3}, "BEB_rate_coefficient_for_Maxwellian_electrons_m³_per_s": {"kT = 2 eV": 3e-17, "kT = 3 eV": 6.2e-16, "kT = 5 eV": 8.1e-15, "kT = 10 eV": 7e-14}, "agreement": "Its first level, at 15.45 eV, is 3% above ωB97M-V's vertical ionisation energy. Its peak is 23% above that on Hartree–Fock's levels, and its rate at kT = 3 eV is 110% above theirs."}, "in_ωB97M-V": {"dipole_moment_D": 0.0, "mean_polarisability_Å³": 11.6}, "atoms_in_ωB97X-D3(BJ)_Å": "Ta 0.000 0.000 0.000; F -1.331 -1.052 -0.778; F -0.452 -0.437 1.729; F 0.110 0.871 -1.897; F 1.138 1.397 0.489; F 1.361 -1.187 -0.354; Ta -1.327 2.384 -2.016; F 0.005 3.433 -1.235; F -0.874 2.823 -3.744; F -1.440 1.510 -0.120; F -2.467 0.990 -2.508; F -2.686 3.573 -1.661", "notes_on_the_results": {"doubts": ["ωB97M-V probably spreads the hole over the fluorines too widely. For 112 smaller fluorides where r²SCAN is similarly low, its vertical ionisation energy was a median 0.31 eV (2%) below CCSD(T)'s, and mostly 0.1 to 0.5 eV."]}, "run_times": ["ωB97X-D3(BJ) relaxations of a neutral species, with its vibrations, and its single points in four functionals and with spin–orbit coupling, and its ions at that structure, its Hartree–Fock orbitals and its dipole in small fields, in PySCF (12 atoms): 3,070 s on 16 vCPUs (AMD EPYC).", "ωB97X-D3(BJ) single points of a neutral and its cation, with the neutral's Hartree–Fock orbitals and G0W0 levels, in PySCF (12 atoms): 387 s on 16 vCPUs (AMD EPYC)."]}